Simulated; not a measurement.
{"formula": "Ru7IrO16", "space_group": "Immm", "property": "dilute substitutional solute", "of": {"solute": "Si"}, "method": {"name": "r²SCAN supercell, relaxed in a fixed cell and corrected for its strain", "program": "dft", "known_error": "In pure non-magnetic metals, plain r²SCAN missed 22 measured heats of solution by 0.13 eV on average and up to 0.5, 32 changes of volume by 0.6 Å³ and up to 3.8, with transition metals' the worst, and 18 bindings with a vacancy by 0.07 eV and up to 0.2, and all three heats at saturation were 0.3 to 0.7 eV too high; no compound was checked; no magnet was checked in this functional."}, "notes": ["Those differ slightly, which adds to the error of any difference between the runs, and can by itself fail a check.", "No site between the atoms was calculated. Each relaxation kept its starting symmetry, so a lower form with less would have been missed. Zero-point motion and the entropy of vibrations are left out.", "An element's sites are numbered in the order in which the structure lists them.", "The values leave out spin–orbit coupling.", "The remaining notes are on the crystal's structure and ground state.", "Without a U, r²SCAN can turn an insulating oxide or halide with moments into a metal.", "The magnetic orders were compared without spin–orbit coupling, which is strong on Ru, and can change which is lowest.", "r²SCAN can give a metal moments that are too large, or that the real one lacks, and can choose the wrong order."], "values": {"replaces": "Ru", "site": ["Ru", "2a", 0, 0, 0], "heat_of_solution_from_its_element_eV": -5.58, "chemical_potential_of_the_replaced_atom_for_that_heat_from_its_element_eV": -1.38, "heat_of_solution_at_saturation_eV": 1.28, "change_of_volume_Å3_per_solute_atom": -7.9}, "structure": {"cell": {"a": 6.351, "b": 6.353, "c": 12.48}, "sites": [["Ru", "2a", 0, 0, 0], ["Ru", "4i", 0, 0, 0.2495], ["Ru", "4j", 0.5, 0, 0.1246], ["Ru", "4j", 0.5, 0, 0.3746], ["Ir", "2c", 0.5, 0.5, 0], ["O", "4e", 0.3042, 0, 0], ["O", "4f", 0.1944, 0.5, 0], ["O", "8l", 0, 0.1956, 0.1251], ["O", "8l", 0, 0.1943, 0.3746], ["O", "8m", 0.3055, 0, 0.2497]], "relaxed_in": "r²SCAN", "starting_structure": "an ordered model of a disordered alloy, made by putting other elements into a structure from the Materials Project or the Crystallography Open Database and relaxing it with the learned potential PET-OMat"}, "ground_state": {"method": "r²SCAN", "program": "dft", "energy_above_hull_meV_per_atom": 0, "magnetic_order": "ferrimagnetic"}, "notes_on_the_results": {"notes": ["One atom of Si took the place of one of Ru or Ir or O in a ferrimagnetic supercell of 96 atoms that repeats every 9.0 Å, and the atoms were relaxed in the fixed cell. Each of ten unlike sites was calculated.", "Its heat of solution on Ru1 is −5.58 eV, counted from Si (space group Fd-3m), so dissolving it gives off heat. That is for the growth of the host that favours the solute most, with a chemical potential, counted from the element at 0 K, of −1.38 eV for Ru, in equilibrium with O₂ gas at 1000 K and 1 bar and solid Ru₂IrO₆ from our own calculations. It would be −5.57 eV on Ru3, −5.55 eV on Ir, −5.50 eV on Ru2, −5.47 eV on Ru4, 1.91 eV on O5, 2.17 eV on O3, 3.53 eV on O2, 3.80 eV on O4 and 3.87 eV on O1, in the growth that favours each. So those differences aren't site preferences. In a growth in which the host is poorest in Ru, the Si prefers the site of Ru1 to that of Ir by 0.04 eV. In a growth in which the host is poorest in Ir, the Si prefers the site of Ru1 to that of Ir by 0.04 eV. In a growth in which the host is poorest in O, the Si prefers the site of Ru1 to that of Ir by 0.04 eV. At saturation the heat on Ru1 is 1.28 eV, with chemical potentials, counted from the elements at 0 K, of −6.14 eV for Si and −0.65 eV for Ru, in equilibrium with solid Ru₂IrO₆ from our own calculations and solid SiO₂ from the Materials Project. That heat depends on how stable solid Ru₂IrO₆ really is, for which only a predicted structure was used. The higher that is, the less dissolves.", "Relaxing moves the nearest atoms: 6 O by 0.15 Å inwards on average. By the cell's stress and the host's bulk modulus, each atom of Si would shrink the crystal by 7.9 Å³, or 75% of a mean atom's volume. For the fixed cell's strain, 0.03 eV has been taken off its energy there. For so large a misfit, larger cells changed the heats by up to 0.2 eV in our tests. The Si has next to no moment. It changes the crystal's net moment by +2.13 μB."]}, "run_times": {"this_property": ["Choice of a supercell: 2 s on 16 vCPUs (AMD EPYC).", "r²SCAN single point (24 atoms, 600 k-points, spin-polarised): 73 s on 4 vCPUs (AMD EPYC 9R05).", "r²SCAN single point, 8 runs (spin-polarised): from 48 s (24 atoms, 600 k-points) to 13 min (96 atoms, 150 k-points) on 16 vCPUs (AMD EPYC), summing to 59 min.", "r²SCAN single point, 3 runs (96 atoms, 150 k-points, spin-polarised): 9.2 to 12 min each on 32 vCPUs (AMD EPYC), summing to 31 min.", "r²SCAN relaxation in a fixed cell, 20 runs (96 atoms, 3×3×3 k-mesh, spin-polarised): from 1.7 min (5 steps) to 19 min (24 steps) on 16 vCPUs (AMD EPYC), summing to 2.0 h.", "r²SCAN single point (96 atoms, 150 k-points, spin-polarised): 2.1 h on 16 vCPUs (AMD EPYC).", "Together these used 98 vCPU-hours.", "Its runs, timed or not, include those on the perfect crystal, but not any shared ones behind its elements' energies and its competing phases."]}}